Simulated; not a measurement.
{"formula": "CsTmSiS4", "space_group": "P2_12_12_1", "property": "infrared spectrum", "method": {"name": "r²SCAN+rVV10, from the harmonic vibrations at Γ and the Born charges, with the response to a field in r²SCAN", "program": "our DFT code", "known_error": "In our tests of r²SCAN on 200 measured infrared and Raman lines of 41 crystals, half of the frequencies were within 1.6% and nine in ten within 7%, soft ones worst, but no intensity was compared with a measurement; none of those tests used our PAW files with 4f in the core."}, "notes": ["By symmetry, the optical modes are 21A, seen in Raman spectra alone; and 20B1 + 20B2 + 20B3, seen in both Raman and infrared spectra.", "Only a few kinds of bond are examined in naming a mode's motion, so it may also stretch others.", "The lines are at their harmonic, transverse frequencies. Stability away from Γ wasn't calculated. Intensities are areas, averaged over directions and for a mole of the formula as it's written. A relative one has the largest as 100, and is null where symmetry forbids the line. Brackets give the direction of the field that is absorbed. Only the main shares of the kinetic energy are given.", "The remaining notes are on the crystal's structure and ground state.", "Tm is calculated as trivalent, with its 4f electrons held in the core, so their moment and levels are left out. Its PAW file is pslibrary's, regenerated with an added f projector that was set by agreement with VASP.", "Tm's empty 4f level may really lie below the conduction band, and narrow the gap.", "The gap in r²SCAN+rVV10 is usually too narrow, unless a real 4f level lies inside it."], "caution": "Some of these results are doubtful; see the notes after them.", "structure": {"cell": {"a": 6.25, "b": 6.625, "c": 17.516}, "sites": [["Cs", "4a", 0.0009, 0.0104, 0.0309], ["Tm", "4a", 0.2081, 0.5185, 0.7282], ["Si", "4a", 0.2099, 0.0211, 0.3321], ["S", "4a", 0.0578, 0.5158, 0.0958], ["S", "4a", 0.0632, 0.7458, 0.8523], ["S", "4a", 0.1011, 0.2454, 0.8431], ["S", "4a", 0.1039, 0.0787, 0.2194]], "relaxed_in": "r²SCAN+rVV10", "starting_structure": "a measured one from the Crystallography Open Database"}, "values": {"infrared_active_lines": 60, "strongest_line_cm-1": 552, "its_intensity_km_per_mol": 409, "total_intensity_km_per_mol": 2140, "highest_polar_longitudinal_frequency_cm-1": 589, "lines": [{"frequency_cm-1": 19, "symmetry": "B1 (∥ c)", "relative_intensity": 0, "raman_active": true, "kinetic_energy": "Tm 52%, S 37%"}, {"frequency_cm-1": 24, "symmetry": "A", "relative_intensity": null, "raman_active": true, "kinetic_energy": "Tm 49%, S 32%"}, {"frequency_cm-1": 30, "symmetry": "A", "relative_intensity": null, "raman_active": true, "kinetic_energy": "Cs 99%"}, {"frequency_cm-1": 37, "symmetry": "B3 (∥ a)", "relative_intensity": 2, "raman_active": true, "kinetic_energy": "Cs 69%, Tm 18%"}, {"frequency_cm-1": 40, "symmetry": "B2 (∥ b)", "relative_intensity": 0, "raman_active": true, "kinetic_energy": "Cs 99%"}, {"frequency_cm-1": 41, "symmetry": "B1 (∥ c)", "relative_intensity": 0, "raman_active": true, "kinetic_energy": "Cs 97%"}, {"frequency_cm-1": 43, "symmetry": "B1 (∥ c)", "relative_intensity": 0, "raman_active": true, "kinetic_energy": "Cs 91%"}, {"frequency_cm-1": 50, "symmetry": "B3 (∥ a)", "relative_intensity": 0, "raman_active": true, "kinetic_energy": "Tm 54%, S 29%"}, {"frequency_cm-1": 54, "symmetry": "B2 (∥ b)", "relative_intensity": 0, "raman_active": true, "kinetic_energy": "Cs 64%, Tm 25%"}, {"frequency_cm-1": 55, "symmetry": "B3 (∥ a)", "relative_intensity": 0, "raman_active": true, "kinetic_energy": "Cs 84%"}, {"frequency_cm-1": 58, "symmetry": "A", "relative_intensity": null, "raman_active": true, "kinetic_energy": "Cs 80%"}, {"frequency_cm-1": 66, "symmetry": "A", "relative_intensity": null, "raman_active": true, "kinetic_energy": "Cs 93%"}, {"frequency_cm-1": 71, "symmetry": "B3 (∥ a)", "relative_intensity": 0, "raman_active": true, "kinetic_energy": "Cs 93%"}, {"frequency_cm-1": 80, "symmetry": "B2 (∥ b)", "relative_intensity": 0, "raman_active": true, "kinetic_energy": "Tm 69%, Cs 18%"}, {"frequency_cm-1": 81, "symmetry": "A", "relative_intensity": null, "raman_active": true, "kinetic_energy": "Tm 87%"}, {"frequency_cm-1": 84, "symmetry": "B1 (∥ c)", "relative_intensity": 2, "raman_active": true, "kinetic_energy": "Tm 82%"}, {"frequency_cm-1": 84, "symmetry": "B2 (∥ b)", "relative_intensity": 0, "raman_active": true, "kinetic_energy": "Cs 72%, Tm 24%"}, {"frequency_cm-1": 85, "symmetry": "B3 (∥ a)", "relative_intensity": 2, "raman_active": true, "kinetic_energy": "Tm 87%"}, {"frequency_cm-1": 86, "symmetry": "B1 (∥ c)", "relative_intensity": 6, "raman_active": true, "kinetic_energy": "Cs 61%, Tm 30%"}, {"frequency_cm-1": 89, "symmetry": "A", "relative_intensity": null, "raman_active": true, "kinetic_energy": "Tm 76%, S 17%"}, {"frequency_cm-1": 90, "symmetry": "B2 (∥ b)", "relative_intensity": 0, "raman_active": true, "kinetic_energy": "Tm 70%, S 15%"}, {"frequency_cm-1": 103, "symmetry": "B2 (∥ b)", "relative_intensity": 25, "raman_active": true, "kinetic_energy": "S 67%, Tm 24%", "motion": "stretches Tm–S"}, {"frequency_cm-1": 104, "symmetry": "A", "relative_intensity": null, "raman_active": true, "kinetic_energy": "S 65%, Tm 24%", "motion": "stretches Tm–S"}, {"frequency_cm-1": 127, "symmetry": "B3 (∥ a)", "relative_intensity": 1, "raman_active": true, "kinetic_energy": "S 69%, Si 22%", "motion": "shifts SiS₄ groups"}, {"frequency_cm-1": 127, "symmetry": "B1 (∥ c)", "relative_intensity": 0, "raman_active": true, "kinetic_energy": "S 68%, Si 22%", "motion": "shifts SiS₄ groups"}, {"frequency_cm-1": 137, "symmetry": "B2 (∥ b)", "relative_intensity": 7, "raman_active": true, "kinetic_energy": "S 78%"}, {"frequency_cm-1": 138, "symmetry": "A", "relative_intensity": null, "raman_active": true, "kinetic_energy": "S 79%"}, {"frequency_cm-1": 143, "symmetry": "A", "relative_intensity": null, "raman_active": true, "kinetic_energy": "S 80%", "motion": "stretches Tm–S"}, {"frequency_cm-1": 144, "symmetry": "B2 (∥ b)", "relative_intensity": 0, "raman_active": true, "kinetic_energy": "S 80%", "motion": "stretches Tm–S"}, {"frequency_cm-1": 147, "symmetry": "B1 (∥ c)", "relative_intensity": 6, "raman_active": true, "kinetic_energy": "S 46%, Tm 37%, Si 16%", "motion": "stretches Tm–S"}, {"frequency_cm-1": 149, "symmetry": "B3 (∥ a)", "relative_intensity": 46, "raman_active": true, "kinetic_energy": "S 61%, Tm 28%", "motion": "stretches Tm–S"}, {"frequency_cm-1": 152, "symmetry": "B1 (∥ c)", "relative_intensity": 4, "raman_active": true, "kinetic_energy": "S 84%", "motion": "turns SiS₄ groups"}, {"frequency_cm-1": 153, "symmetry": "B3 (∥ a)", "relative_intensity": 4, "raman_active": true, "kinetic_energy": "S 89%", "motion": "turns SiS₄ groups"}, {"frequency_cm-1": 155, "symmetry": "B1 (∥ c)", "relative_intensity": 2, "raman_active": true, "kinetic_energy": "S 82%", "motion": "turns SiS₄ groups"}, {"frequency_cm-1": 159, "symmetry": "B3 (∥ a)", "relative_intensity": 0, "raman_active": true, "kinetic_energy": "S 74%"}, {"frequency_cm-1": 160, "symmetry": "B2 (∥ b)", "relative_intensity": 5, "raman_active": true, "kinetic_energy": "S 74%, Si 23%"}, {"frequency_cm-1": 161, "symmetry": "A", "relative_intensity": null, "raman_active": true, "kinetic_energy": "S 73%, Si 23%"}, {"frequency_cm-1": 169, "symmetry": "B1 (∥ c)", "relative_intensity": 4, "raman_active": true, "kinetic_energy": "S 66%, Tm 21%"}, {"frequency_cm-1": 173, "symmetry": "B3 (∥ a)", "relative_intensity": 14, "raman_active": true, "kinetic_energy": "S 54%, Tm 25%, Si 21%"}, {"frequency_cm-1": 180, "symmetry": "B2 (∥ b)", "relative_intensity": 5, "raman_active": true, "kinetic_energy": "S 76%", "motion": "stretches Tm–S"}, {"frequency_cm-1": 180, "symmetry": "A", "relative_intensity": null, "raman_active": true, "kinetic_energy": "S 76%", "motion": "stretches Tm–S"}, {"frequency_cm-1": 189, "symmetry": "A", "relative_intensity": null, "raman_active": true, "kinetic_energy": "S 88%", "motion": "stretches Tm–S"}, {"frequency_cm-1": 189, "symmetry": "B2 (∥ b)", "relative_intensity": 5, "raman_active": true, "kinetic_energy": "S 89%", "motion": "stretches Tm–S"}, {"frequency_cm-1": 195, "symmetry": "B3 (∥ a)", "relative_intensity": 0, "raman_active": true, "kinetic_energy": "S 99%", "motion": "turns SiS₄ groups"}, {"frequency_cm-1": 196, "symmetry": "B1 (∥ c)", "relative_intensity": 0, "raman_active": true, "kinetic_energy": "S 99%", "motion": "turns SiS₄ groups"}, {"frequency_cm-1": 207, "symmetry": "A", "relative_intensity": null, "raman_active": true, "kinetic_energy": "S 93%", "motion": "stretches Tm–S"}, {"frequency_cm-1": 208, "symmetry": "B2 (∥ b)", "relative_intensity": 2, "raman_active": true, "kinetic_energy": "S 93%", "motion": "stretches Tm–S"}, {"frequency_cm-1": 227, "symmetry": "B1 (∥ c)", "relative_intensity": 0, "raman_active": true, "kinetic_energy": "S 97%", "motion": "bends SiS₄ groups"}, {"frequency_cm-1": 228, "symmetry": "B3 (∥ a)", "relative_intensity": 2, "raman_active": true, "kinetic_energy": "S 97%", "motion": "bends SiS₄ groups"}, {"frequency_cm-1": 229, "symmetry": "A", "relative_intensity": null, "raman_active": true, "kinetic_energy": "S 90%", "motion": "bends SiS₄ groups"}, {"frequency_cm-1": 230, "symmetry": "B2 (∥ b)", "relative_intensity": 12, "raman_active": true, "kinetic_energy": "S 90%", "motion": "bends SiS₄ groups"}, {"frequency_cm-1": 243, "symmetry": "B3 (∥ a)", "relative_intensity": 0, "raman_active": true, "kinetic_energy": "S 90%", "motion": "bends SiS₄ groups"}, {"frequency_cm-1": 243, "symmetry": "B1 (∥ c)", "relative_intensity": 0, "raman_active": true, "kinetic_energy": "S 89%", "motion": "bends SiS₄ groups"}, {"frequency_cm-1": 255, "symmetry": "A", "relative_intensity": null, "raman_active": true, "kinetic_energy": "S 94%", "motion": "bends SiS₄ groups"}, {"frequency_cm-1": 255, "symmetry": "B2 (∥ b)", "relative_intensity": 7, "raman_active": true, "kinetic_energy": "S 94%", "motion": "bends SiS₄ groups"}, {"frequency_cm-1": 264, "symmetry": "B1 (∥ c)", "relative_intensity": 9, "raman_active": true, "kinetic_energy": "S 89%", "motion": "bends SiS₄ groups"}, {"frequency_cm-1": 269, "symmetry": "B3 (∥ a)", "relative_intensity": 5, "raman_active": true, "kinetic_energy": "S 91%", "motion": "bends SiS₄ groups"}, {"frequency_cm-1": 279, "symmetry": "A", "relative_intensity": null, "raman_active": true, "kinetic_energy": "S 91%", "motion": "bends SiS₄ groups"}, {"frequency_cm-1": 279, "symmetry": "B2 (∥ b)", "relative_intensity": 9, "raman_active": true, "kinetic_energy": "S 91%", "motion": "bends SiS₄ groups"}, {"frequency_cm-1": 283, "symmetry": "B1 (∥ c)", "relative_intensity": 0, "raman_active": true, "kinetic_energy": "S 91%", "motion": "bends SiS₄ groups"}, {"frequency_cm-1": 283, "symmetry": "B3 (∥ a)", "relative_intensity": 30, "raman_active": true, "kinetic_energy": "S 91%", "motion": "bends SiS₄ groups"}, {"frequency_cm-1": 294, "symmetry": "A", "relative_intensity": null, "raman_active": true, "kinetic_energy": "S 90%", "motion": "bends SiS₄ groups"}, {"frequency_cm-1": 296, "symmetry": "B2 (∥ b)", "relative_intensity": 0, "raman_active": true, "kinetic_energy": "S 90%", "motion": "bends SiS₄ groups"}, {"frequency_cm-1": 300, "symmetry": "B1 (∥ c)", "relative_intensity": 6, "raman_active": true, "kinetic_energy": "S 90%", "motion": "bends SiS₄ groups"}, {"frequency_cm-1": 302, "symmetry": "B3 (∥ a)", "relative_intensity": 7, "raman_active": true, "kinetic_energy": "S 90%", "motion": "bends SiS₄ groups"}, {"frequency_cm-1": 409, "symmetry": "A", "relative_intensity": null, "raman_active": true, "kinetic_energy": "S 100%", "motion": "stretches Si–S symmetrically"}, {"frequency_cm-1": 410, "symmetry": "B2 (∥ b)", "relative_intensity": 0, "raman_active": true, "kinetic_energy": "S 100%", "motion": "stretches Si–S symmetrically"}, {"frequency_cm-1": 413, "symmetry": "B1 (∥ c)", "relative_intensity": 0, "raman_active": true, "kinetic_energy": "S 100%", "motion": "stretches Si–S symmetrically"}, {"frequency_cm-1": 413, "symmetry": "B3 (∥ a)", "relative_intensity": 0, "raman_active": true, "kinetic_energy": "S 100%", "motion": "stretches Si–S symmetrically"}, {"frequency_cm-1": 502, "symmetry": "A", "relative_intensity": null, "raman_active": true, "kinetic_energy": "Si 61%, S 39%", "motion": "stretches Si–S antisymmetrically"}, {"frequency_cm-1": 502, "symmetry": "B2 (∥ b)", "relative_intensity": 98, "raman_active": true, "kinetic_energy": "Si 61%, S 39%", "motion": "stretches Si–S antisymmetrically"}, {"frequency_cm-1": 505, "symmetry": "B1 (∥ c)", "relative_intensity": 5, "raman_active": true, "kinetic_energy": "Si 61%, S 39%", "motion": "stretches Si–S antisymmetrically"}, {"frequency_cm-1": 506, "symmetry": "B3 (∥ a)", "relative_intensity": 0, "raman_active": true, "kinetic_energy": "Si 61%, S 39%", "motion": "stretches Si–S antisymmetrically"}, {"frequency_cm-1": 543, "symmetry": "A", "relative_intensity": null, "raman_active": true, "kinetic_energy": "Si 62%, S 37%", "motion": "stretches Si–S antisymmetrically"}, {"frequency_cm-1": 543, "symmetry": "B2 (∥ b)", "relative_intensity": 8, "raman_active": true, "kinetic_energy": "Si 62%, S 37%", "motion": "stretches Si–S antisymmetrically"}, {"frequency_cm-1": 550, "symmetry": "B1 (∥ c)", "relative_intensity": 23, "raman_active": true, "kinetic_energy": "Si 62%, S 38%", "motion": "stretches Si–S antisymmetrically"}, {"frequency_cm-1": 552, "symmetry": "B3 (∥ a)", "relative_intensity": 100, "raman_active": true, "kinetic_energy": "Si 64%, S 36%", "motion": "stretches Si–S antisymmetrically"}, {"frequency_cm-1": 565, "symmetry": "A", "relative_intensity": null, "raman_active": true, "kinetic_energy": "Si 66%, S 34%", "motion": "stretches Si–S antisymmetrically"}, {"frequency_cm-1": 565, "symmetry": "B1 (∥ c)", "relative_intensity": 29, "raman_active": true, "kinetic_energy": "Si 66%, S 34%", "motion": "stretches Si–S antisymmetrically"}, {"frequency_cm-1": 569, "symmetry": "B2 (∥ b)", "relative_intensity": 1, "raman_active": true, "kinetic_energy": "Si 66%, S 34%", "motion": "stretches Si–S antisymmetrically"}, {"frequency_cm-1": 573, "symmetry": "B3 (∥ a)", "relative_intensity": 26, "raman_active": true, "kinetic_energy": "Si 63%, S 37%", "motion": "stretches Si–S antisymmetrically"}]}, "ground_state": {"method": "r²SCAN+rVV10", "program": "our DFT code", "energy_above_hull_meV_per_atom": 0, "magnetic_order_without_4f_moments": "none"}, "notes_on_the_results": {"notes": ["The second strongest line, at 502 cm⁻¹, is 98% as strong as the strongest, so a small error could make them change places.", "The Born charges, as means over directions and each element's atoms, are 1.44 for Cs, 3.31 for Tm, 2.38 for Si and −1.78 for S. A line's dipole needn't follow from the mean Born charges, since their principal values run from 1.16 to 1.90 for Cs, from 2.17 to 4.20 for Tm, from 1.51 to 3.06 for Si and from −2.43 to −1.12 for S.", "The lowest vibration at Γ, at 19 cm⁻¹, is too near zero to tell whether the crystal would distort."]}, "run_times": {"this_property": ["Our DFT code, r²SCAN+rVV10 finite-difference Γ-point phonons with their ground state (28 atoms, 18 k-points): 37 min on 16 vCPUs (AMD EPYC).", "Our DFT code, r²SCAN DFPT permittivity and Born charges with their ground state (28 atoms, 18 k-points, 4×4×4 k-mesh for the field's response in a reduced basis): 5.3 min on 16 vCPUs (AMD EPYC).", "Together these used 11 vCPU-hours."]}}